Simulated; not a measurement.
{"formula": "Y3Ag4Ge4", "space_group": "Immm", "property": "relaxed structure and formation energy", "method": {"name": "r²SCAN", "program": "dft", "known_error": "On alloys and other crystals with few anions or none in our tests, it missed measured formation enthalpies by 0.05 eV per atom and volumes by 1.5% on average. Its competing phases and elements may have used one too. Put on one zero, their energies agreed within 0.13 meV per atom in nine of ten, but about one magnetic run in fifty ended in another state."}, "notes": ["A learned potential took the relaxation's first steps, and DFT finished it. No distortion of lower symmetry was looked for, except any that an order of spins or orbitals brings, so the crystal may be unstable against one.", "The hull is built from a list of measured and predicted phases of these elements, in the same method. Most of those were relaxed by a learned potential and then loosely by DFT, which in a few left the potential's cell as it was.", "In our tests the cohesive energies of 22 transition metals missed by 0.4 eV per atom on average, and a compound carries its elements' errors in proportion.", "The states at the Fermi level are averaged over about 0.1 eV.", "A label such as Y1 counts that element's sites, in the structure's order.", "The formation energy is relative to hcp Y (ferromagnetic in r²SCAN, unlike the real metal; the moments lower it by about 40 meV per atom), fcc Ag and diamond Ge.", "Our list of phases has no other structure of this formula, so none was compared."], "values": {"formation_energy_eV_per_atom": -0.575, "energy_above_hull_meV_per_atom": 14, "cohesive_energy_eV_per_atom": 4.15, "band_gap_eV": 0.0, "states_at_fermi_level_per_eV_per_atom": 0.21, "unenhanced_sommerfeld_coefficient_mJ_per_K2_per_mol_of_atoms": 0.5, "density_g_per_cm3": 7.42, "volume_Å3_per_atom": 20.11, "magnetic_order": "none", "dimensions_of_bonding": 3, "is_polar": false, "nearest_neighbours_Å": {"Ag–Ge": 2.59, "Y–Ge": 3.11}, "neighbours": {"Y1": "6 Ge (4 at 3.12 and 2 at 3.13 Å) and 8 Ag at 3.55 Å", "Y2": "6 Ge (4 at 3.11 and 2 at 3.13 Å), 6 Ag (4 at 3.11 and 2 at 3.26 Å) and 1 Y at 3.65 Å", "Ag": "4 Ge (1 at 2.59, 2 at 2.66 and 1 at 2.71 Å), 1 Ag at 2.80 Å and 5 Y (2 at 3.11, 1 at 3.26 and 2 at 3.55 Å) [2 more Ag at 3.26 Å]", "Ge1": "2 Ag at 2.59 Å, 1 Ge at 2.60 Å and 6 Y (4 at 3.11 and 2 at 3.12 Å)", "Ge2": "6 Ag (4 at 2.66 and 2 at 2.71 Å) and 3 Y at 3.13 Å"}, "lowest_mixture_of_other_formulas": [{"formula": "YAgGe", "space_group": "P-62m", "share_of_atoms": 0.818, "formation_energy_eV_per_atom": -0.72, "structure_is_from": "the Materials Project"}, {"formula": "Ag", "share_of_atoms": 0.091}, {"formula": "Ge", "share_of_atoms": 0.091}], "energy_above_that_mixture_meV_per_atom": 14}, "structure": {"cell": {"a": 4.318, "b": 7.103, "c": 14.427}, "sites": [["Y", "2a", 0, 0, 0], ["Y", "4j", 0.5, 0, 0.3735], ["Ag", "8l", 0, 0.3031, 0.3304], ["Ge", "4h", 0, 0.1827, 0.5], ["Ge", "4i", 0, 0, 0.2167]], "relaxed_in": "r²SCAN", "before_relaxation": {"source": "a calculated one from the Materials Cloud three-dimensional crystals database, as copied in the data set Massive Atomic Diversity", "space_group": "Immm", "cell": {"a": 4.274, "b": 7.02, "c": 14.275}, "sites": [["Y", "2a", 0, 0, 0], ["Y", "4j", 0.5, 0, 0.3743], ["Ag", "8l", 0, 0.303, 0.3302], ["Ge", "4h", 0, 0.1839, 0.5], ["Ge", "4i", 0, 0, 0.217]]}}, "notes_on_the_results": {"notes": ["The relaxed crystal is itself among the listed phases, one built by analogy with a form of Ce₃Ag₄Ge₄.", "No lower state came from starting with parallel spins."]}, "run_times": {"relaxation_and_ground_state": ["r²SCAN single point, 5 runs (11 atoms): from 10 s (135 k-points, light settings) to 21 s (432 k-points) on 4 vCPUs (AMD EPYC), summing to 78 s.", "r²SCAN relaxation, 2 runs (11 atoms, 4 steps): 8 s (192 k-points) and 9 s (432 k-points) on 16 vCPUs (AMD EPYC).", "r²SCAN single point with band energies (11 atoms, 192 k-points, bands at 171 k-points): 14 s on 16 vCPUs (AMD EPYC).", "Together these used 13 vCPU-minutes."]}}